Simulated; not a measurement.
{"formula": "Ca2FeO4", "space_group": "I4/mmm", "property": "optical response and colour of a metal", "method": {"name": "r²SCAN+U (U = 2.5 eV on Fe)", "program": "dft", "known_error": "In our tests on 21 metals, its reflectance near 633 nm missed the measured one by 4 percentage points in the median, but by 19 to 28 in copper, TiN and AuAl₂, and in an earlier test by 38 in VN."}, "notes": ["The spectrum is that of independent particles, without local fields or spin–orbit coupling. The free electrons' damping isn't calculated, but taken as 0.1 eV. The transitions between bands are smeared by 0.1 eV, and their lifetimes, which would smooth peaks and dips, are left out.", "A reflectance is a flat surface's at normal incidence, and the colour is that of its mirror reflection in daylight. They and ε are means over polarisations. The film is free-standing and has that mean ε, and the sunlight is AM1.5G. The sphere is far smaller than the wavelength, and a value for a range is a mean over photon energy. The dip is the lowest clear local minimum from 390 to 750 nm, and its place is only rough.", "These are the figures of the magnetic order that is given, and can change much with that order. The plasma energy and colour can be far off if the moments are false.", "The lowest plasmon is taken as the first energy at which ε₁ rises through zero with an ε₂ under 2, or under 5 if that zero is sharp. The strongest peak of energy loss can lie far higher.", "The remaining notes are on the crystal's structure and ground state.", "r²SCAN+U can choose the wrong magnetic order, or give one to a crystal that really has none."], "caution": "The crystal's structure or ground state is in some doubt; see the notes after the results.", "structure": {"cell": {"a": 3.759, "c": 11.759}, "sites": [["Ca", "4e", 0, 0, 0.3563], ["Fe", "2a", 0, 0, 0], ["O", "4c", 0, 0.5, 0], ["O", "4e", 0, 0, 0.1643]], "relaxed_in": "r²SCAN+U (U = 2.5 eV on Fe)", "starting_structure": "a calculated one from the Alexandria database"}, "values": {"unscreened_plasma_energy_of_free_electrons_eV": 2.57, "least_unscreened_plasma_energy_over_polarisations_eV": 0.83, "polarisation_of_plasmon_and_onset": "across c", "lowest_plasmon_eV": 1.56, "interband_onset_eV": null, "width_of_clear_window_above_plasmon_eV": 0.0, "reflectance_percent": {"450 nm": 27, "550 nm": 16, "633 nm": 12, "650 nm": 11}, "permittivity_at_633_nm": {"ε1": 4.4, "ε2": 0.96}, "dip_in_reflectance": {"wavelength_nm": 680, "reflectance_percent": 10}, "interband_ε2": {"0.5 eV": 4.1, "0.75 eV": 2.6, "1 eV": 2.2, "1.25 eV": 1.5, "1.5 eV": 0.92, "2 eV": 0.92, "3 eV": 6.3, "5 eV": 1.2}, "colour_CIELAB": {"L*": 47, "a*": 1, "b*": -19, "C*": 19}, "sunlight_absorbed_by_an_opaque_piece_percent": 71, "daylight_through_a_10_nm_film_percent": 81, "width_of_hyperbolic_range_eV": 0.95, "absorption_of_a_small_sphere_in_water_um2_per_um3": {"400 to 700 nm": 7.4, "700 to 1350 nm": 18}, "mean_interband_ε2_from_800_to_2500_nm": 2.1}, "ground_state": {"method": "r²SCAN+U", "program": "dft", "energy_above_hull_meV_per_atom": 6, "magnetic_order": "ferromagnetic"}, "notes_on_the_results": {"notes": ["The free electrons' plasma energy is 2.57 eV (3.1 across c and 0.8 along c). The plasmon is given for light polarised across c, where the crystal conducts best. With the transitions between bands, the lowest plasmon lies at 1.56 eV, where that polarisation's ε₁ rises through zero and ε₂, with the free electrons' part, is 1.3. By axis, the lowest plasmons are: 1.56 eV across c and none under 8 eV (a zero at 0.31 eV is too damped) along c.", "Up to 8 eV, the mean ε₂ of the transitions between bands has a local peak of 6.4 at 3.1 eV. For light polarised across c, the ε₂ of the transitions between bands is already over 1 at 0.3 eV, the lowest energy that is looked at, so no onset is given. But it falls under 1 higher up. Counting only energies below 5 eV, it stays there longest from 1.62 eV, and that stretch ends at 2.56 eV. It is over 1 at the plasmon, so no clear window, in which it would stay under 1, opens there.", "At 633 nm, by axis, ε is 2.3 + 0.70i across c and 8.7 + 1.5i along c. Depending on the polarisation, it reflects 5% across c and 25% along c, a contrast of 20 points.", "Between 0.5 and 5 eV, a small sphere of it in water absorbs with its most prominent peak at 3.86 eV, where its cross-section for each volume is 52 μm² per μm³ and ε is −0.10 + 3.1i for the polarisation that absorbs most. The sphere's plasmon needs ε₁ near −3.5 and a small ε₂.", "From 0.37 eV to 1.32 eV the crystal is hyperbolic: ε₁ is negative for one polarisation and positive for another, and in both larger in size than ε₂. The loss matters least at 0.48 eV, where ε is −35 + 14i across c and 3.6 + 0.96i along c. Its lower end is set by the positive ε₁, and just beyond it ε is 1.6 + 1.8i along c. Its upper end is set by the negative ε₁, and just beyond it ε is −2.1 + 2.1i across c.", "The remaining notes are on the crystal's structure and ground state.", "Another structure of this formula, one built by analogy in space group Pbca, lies 5 meV per atom below the crystal.", "The Fe ions lie on a symmetry axis and, by a rough count from the net moment, may have their d level partly filled, and no run started from a Jahn–Teller distortion that alternates from ion to ion. So r²SCAN+U could have missed a gap that needs such a distortion, or an order of the orbitals or charges.", "The crystal comes out as a metal with its U, which suits insulators: a U favours moments, and an order of charges or orbitals that would open a gap can be missed."]}, "run_times": {"this_property": ["r²SCAN+U single point with independent-particle optics (7 atoms, 2,304 k-points, 1,152-point k-mesh for the optics, 76 bands, k·p interpolation between the k-points, spin-polarised): 31 s on 16 vCPUs (Intel Xeon)."]}}